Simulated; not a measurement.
{"formula": "W", "space_group": "Im-3m", "property": "the elastic constants, and the bulk, shear and Young's moduli", "method": {"name": "small strains, starting from the crystal as relaxed in MS2", "program": "VASP 6.6.1", "run_in": "MS2", "as_run": ["VASP strained the relaxed crystal, in MS2."], "in_general": "The cell is strained slightly along each independent direction, its atoms are relaxed, and the elastic constants are read from the stresses, in the ground state's own method and magnetic order. The moduli are Hill's means for a dense polycrystal at 0 K. They say how a perfect crystal gives at first, and nothing of when it yields or breaks. Our DFT code, VASP or ABINIT gives the forces and stresses, and our own scripts fit the constants to them. Outside our DFT code they also relax the atoms, and they correct VASP's stress for its cutoff."}, "notes": ["VASP strained the relaxed crystal, in MS2."], "structure": {"cell": {"a": 3.148}, "sites": [["W", "2a", 0, 0, 0]], "relaxed_in": "MS2", "starting_structure": "a measured one from the Crystallography Open Database"}, "values": {"bulk_modulus_in_GPa": 333, "shear_modulus_in_GPa": 162, "Young's_modulus_in_GPa": 419}, "notes_on_the_results": {"notes": ["Elastic constants in GPa (atoms relaxed under strains of about 2%): C₁₁ = 566, C₁₂ = 216, C₄₄ = 155.", "A polycrystal, by Hill's mean: bulk modulus 333 GPa, shear modulus 162 GPa, Young's modulus 419 GPa, Poisson's ratio 0.29."]}, "run_times": {"this_calculation": ["The learned potential PET-OMat, finite-difference Hessian to precondition DFT's relaxation, 2 runs (1 atom): 1 s each on 4 vCPUs (Intel Xeon).", "VASP, MS2 relaxation in a fixed cell for the elastic constants, 2 runs (1 atom, 30×30×30 k-mesh, 1 step): 2.0 to 2.4 min each on 16 vCPUs (Intel Xeon).", "Together these used 70 vCPU-minutes."]}}